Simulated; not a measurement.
{"formula": "C11H18EuI2N4O3", "space_group": "P-1", "property": "effective masses", "method": {"name": "r²SCAN+rVV10 without spin–orbit coupling or phonons, as the bare bands' conductivity masses, averaged over each edge's carriers at 300 K", "program": "The DFT code and BoltzTraP2 26.3.1", "known_error": "Our tests don't cover masses that fail their checks, or that are from a gap under 0.1 eV."}, "notes": ["Values are capped at 50 mₑ. A heavier mass is only rough, and the interpolation's noise can make it far too light.", "r²SCAN+rVV10 puts europium's filled 4f states too high, so the holes here may be theirs where a real crystal's aren't.", "The remaining notes are on the crystal's structure and ground state.", "r²SCAN can make the volume of a compound of divalent Eu 5% too small.", "r²SCAN puts europium's filled 4f states too high, so the real gap may be much wider than r²SCAN's.", "r²SCAN+rVV10 can choose the wrong magnetic order, or give one to a crystal that really has none."], "caution": "Some of these results are doubtful; see the notes after them.", "values": {"electron_mass_mₑ": null, "hole_mass_mₑ": null}, "structure": {"cell": {"a": 8.471, "b": 9.187, "c": 11.452, "alpha": 92.42, "beta": 94.61, "gamma": 95.23}, "sites": [["N", "2i", 0.0217, 0.058, 0.3532], ["N", "2i", 0.0674, 0.8774, 0.1086], ["N", "2i", 0.1382, 0.1583, 0.5395], ["N", "2i", 0.1572, 0.9318, 0.9216], ["H", "2i", 0.0062, 0.6278, 0.3468], ["H", "2i", 0.0521, 0.4711, 0.1926], ["H", "2i", 0.0861, 0.166, 0.2068], ["H", "2i", 0.1151, 0.6039, 0.7358], ["H", "2i", 0.1434, 0.5073, 0.8673], ["H", "2i", 0.1847, 0.7299, 0.2052], ["H", "2i", 0.2613, 0.3638, 0.3228], ["H", "2i", 0.2868, 0.3495, 0.5419], ["H", "2i", 0.318, 0.8914, 0.6257], ["H", "2i", 0.339, 0.819, 0.8655], ["H", "2i", 0.3664, 0.6772, 0.0465], ["H", "2i", 0.4164, 0.4629, 0.8304], ["H", "2i", 0.3965, 0.5425, 0.2265], ["H", "2i", 0.4374, 0.5021, 0.6802], ["H", "2i", 0.4098, 0.0046, 0.3527], ["H", "2i", 0.4413, 0.9853, 0.201], ["H", "2i", 0.4552, 0.1625, 0.2707], ["H", "2i", 0.5019, 0.2552, 0.6626], ["Eu", "2i", 0.1797, 0.1376, 0.768], ["C", "2i", 0.0433, 0.0584, 0.471], ["C", "2i", 0.0606, 0.9486, 0.0082], ["C", "2i", 0.0689, 0.5131, 0.7859], ["C", "2i", 0.1008, 0.1665, 0.3018], ["C", "2i", 0.1778, 0.7835, 0.1224], ["C", "2i", 0.1988, 0.2759, 0.3655], ["C", "2i", 0.2137, 0.2671, 0.4862], ["C", "2i", 0.2631, 0.8337, 0.9361], ["C", "2i", 0.2785, 0.755, 0.0364], ["C", "2i", 0.4754, 0.4355, 0.7526], ["C", "2i", 0.478, 0.0489, 0.2828], ["O", "2i", 0.0732, 0.377, 0.7204], ["O", "2i", 0.3553, 0.9619, 0.6913], ["O", "2i", 0.4345, 0.2824, 0.7237], ["I", "2i", 0.2726, 0.6942, 0.4748], ["I", "2i", 0.2967, 0.2975, 0.0277]], "relaxed_in": "r²SCAN+rVV10", "starting_structure": "a measured one from the Crystallography Open Database"}, "ground_state": {"method": "r²SCAN+rVV10", "program": "dft", "energy_above_hull_meV_per_atom": 198, "magnetic_order": "ferromagnetic", "kind_of_order_is_decided_in_this_method": false}, "notes_on_the_results": {"notes": ["Carrier masses, by BoltzTraP2 on the DFT code's bands in r²SCAN+rVV10 without spin–orbit coupling, whose gap is 0.09 eV. They are averaged over the carriers in all of a band edge's valleys at 300 K, with one relaxation time. Below, k is in the reciprocal axes of the conventional cell. The figures in these notes are only a guide, and aren't given as values.", "Electrons, whose edge lies at the zone-boundary point k = (0.5, −0.5, 0): 47.1 mₑ at 25° from [10−1], 56 at 8° from [101] and 96 at 3° from the normal to the ac plane, with a harmonic mean of 61. Their density-of-states mass, that of one band with both spins which would hold as many carriers as all their valleys do, is 6.62 mₑ. At the edge's own wavevector, the next band of its spin lies 0.12 eV higher. Among the states within 0.1 eV of the edge, that vertical distance falls to about 0.08 eV. The other spin's edge lies about 0.19 eV higher.", "Holes, whose edge lies at the zone-boundary point k = (0.5, 0, 0): 12.6 mₑ along c, 450 at 2° from the normal to the ac plane and 3700 at 4° from the normal to the bc plane, with a harmonic mean of 36.5. Their band comes within 0.02 eV of that edge at the zone-boundary point k = (0.5, −0.5, 0), where the gap counts as direct. Their density-of-states mass, that of one band with both spins which would hold as many carriers as all their valleys do, is 8.65 mₑ. At the edge's own wavevector, the next band of its spin lies 0.10 eV lower. Among the states within 0.1 eV of the edge, that vertical distance falls to about 0.05 eV. The other spin's edge lies about 1.84 eV lower.", "With a gap under 0.1 eV the masses are unsure, since a slight error in the levels could close it, or change a light mass greatly.", "The remaining notes are on the crystal's structure and ground state.", "Its volume ends 5% smaller than in the measured structure from which it began. The calculation leaves out thermal and zero-point expansion.", "The magnetic order is undecided, since the lowest states are too close to rank with confidence.", "The ground state's band edges weren't searched for again with spin–orbit coupling, so its gap with that may be too wide."]}, "run_times": {"this_property": ["r²SCAN+rVV10 single point with band energies, 4 runs (78 atoms, 120 k-points, spin-polarised): from 2.2 min (bands at 31 k-points) to 5.8 min (bands at 320 k-points) on 16 vCPUs (AMD EPYC), summing to 17 min.", "BoltzTraP2, band interpolation and Boltzmann transport (78 atoms, 16 bands, 90 irreducible k-points): 4 s on 4 vCPUs (AMD EPYC).", "Together these used 4.4 vCPU-hours."]}}